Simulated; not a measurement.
{"formula": "BiAm3Sn4O14", "space_group": "R-3m", "property": "magnetic ordering temperature, exchange couplings and magnons", "method": {"name": "r²SCAN fit to collinear orders' energies, with a classical Monte Carlo", "program": "The DFT code and UppASD 6.0.2", "known_error": "Our tests had too few crystals with such spins to give its error."}, "notes": ["These values belong to the calculated collinear order, which may well not be the real one, and another order would have others.", "The couplings are from the energies of collinear orders, with the relaxed crystal held. 14 runs were made, in cells of up to 44 atoms. The k-meshes have 32 to 64 points.", "The Curie–Weiss temperature is much rougher than an ordering temperature, and can have the wrong sign where couplings compete.", "With the same couplings, quantum spins S would have mean-field and Curie–Weiss temperatures (S + 1)/S times as large as these classical ones.", "The remaining notes are on the crystal's structure and ground state.", "Nearly all the compounds of Am from which the hull is built are copies of like elements' compounds, so a missing competing phase is likelier than usual.", "A partly filled 5f shell has several states in r²SCAN, and a calculation can end in one that is up to 0.1 eV per atom above the lowest, with another gap and another ranking of the magnetic orders. In our tests against measurement, r²SCAN bound trivalent americium too weakly, by about 0.8 eV for each Am atom, and tetravalent by 0.4. So it can make americium divalent where it really isn't.", "The ground state's moments on americium are the spins alone, without the orbital moments that spin–orbit coupling brings. In trivalent americium, the usual kind, the orbital moment cancels the spin, so americium may really have no moment.", "r²SCAN puts the filled 5f levels of americium too high and the empty ones too low, so the real gap may be much wider than r²SCAN's, as it was by 1.5 to 2 eV in our tests of three dioxides.", "r²SCAN can choose the wrong magnetic order, or give one to a crystal that really has none."], "caution": "Some of these results are doubtful; see the notes after them.", "values": {"curie_temperature_K": null}, "structure": {"cell": {"a": 7.49, "c": 18.314}, "sites": [["Bi", "3a", 0, 0, 0], ["Am", "9d", 0.5, 0, 0.5], ["Sn", "3b", 0, 0, 0.5], ["Sn", "9e", 0.5, 0, 0], ["O", "6c", 0, 0, 0.1263], ["O", "18h", 0.1379, 0.8621, 0.6943], ["O", "18h", 0.1389, 0.8611, 0.4445]], "relaxed_in": "r²SCAN", "starting_structure": "a guess, made by putting other elements into another crystal's structure, with its cell estimated from like compounds, by learned potentials and a fit to DFT's volumes"}, "ground_state": {"method": "r²SCAN", "program": "dft", "energy_above_hull_meV_per_atom": 6, "magnetic_order": "ferromagnetic", "kind_of_order_is_decided_in_this_method": false}, "notes_on_the_results": {"notes": ["Because of the f moments of Am, none of the figures below is given as a value.", "They are fitted to E = −Σ J e·e over pairs of unit vectors, so a positive J favours parallel spins. There are 7 couplings, out to 7.5 Å, which take in those of longer bonds. Of the couplings, 2 are too small to tell from none, and taken as none. The fit misses the energies by 0.01 meV per spin, where those energies span 9.9 meV per spin. The spins are Am 6.0 μB, by the orders' net moments. Spin–orbit coupling is left out, and the functional describes the f moments of Am badly, so what follows may be far from the truth. One of the orders lies 0.25 meV per spin below the calculated order.", "The chief couplings in meV, each with the first atom's number of such neighbours: Am–Am +3.54 (4 at 3.75 Å), −0.05 (4 at 6.48 Å), −0.01 (4 at 6.48 Å), +0.13 (4 at 7.49 Å), −0.01 (2 at 7.49 Å).", "All of one atom's couplings add up to: Am +14.4 meV.", "Cooled in UppASD, the model ends in another collinear order, 0.25 meV per spin below this order. That gain is 3.3% of the cooled state's energy. In that state the Am–Am pairs at 6.48 Å that are parallel in this order have a mean cosine of 0.00, and the Am–Am pairs at 7.49 Å that are parallel in this order have a mean cosine of +0.33.", "In a classical Monte Carlo (UppASD) the cooled state orders at 31 K, against 58 K in mean field. That state isn't the collinear order that was calculated. The Curie–Weiss temperature is +56 K for these classical spins.", "The remaining notes are on the crystal's structure and ground state.", "The magnetic order is undecided, since the lowest states are too close to rank with confidence.", "The gap depends on the order: in r²SCAN and on the same k-points, another state, with opposed spins and no net moment, has a gap that is 0.12 eV wider."]}, "run_times": {"this_property": ["r²SCAN single point, 13 runs (spin-polarised): from 41 s to 4.2 min (both of those: 44 atoms, 32 k-points) on 16 vCPUs (Intel Xeon), summing to 27 min.", "r²SCAN single point (22 atoms, 4×4×4 k-mesh, spin-polarised): 1.7 min on 4 vCPUs (Intel Xeon).", "UppASD, classical Heisenberg Monte Carlo temperature scan with the model's ground state (3 spins and 27 couplings per cell, supercells of some thousands of spins): 28 s on 16 vCPUs (AMD EPYC).", "Together these used 7.4 vCPU-hours."]}}